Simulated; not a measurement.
{"formula": "SrSn2F11", "space_group": "Cmmm", "property": "Mössbauer parameters", "of": {"nucleus": "119Sn"}, "method": {"name": "r²SCAN", "program": "dft", "known_error": "In our tests its isomer shifts missed 27 measured ones by 0.12 mm/s on average, and its splittings were typically a quarter off, and too large for tin(II)."}, "notes": ["The parameters are for atoms at rest. Velocities are for the γ ray of 23.87 keV. The splitting has the sign of eQVzz, for the excited level's tabulated quadrupole moment Q of −132 mb (Stone, IAEA, INDC(NDS)-0833, 2021).", "The hyperfine field rests on the calculated magnetic order, leaves out its orbital and dipolar parts, and isn't given as a value. At Sb in Pd₂MnSb it was 15% too large (Phys. Rev. C 13, OSTI 7362589).", "The isomer shift is against CaSnO₃ or SnO₂, from the density at the nucleus by a straight line that is fitted to the measured shifts of 27 sites. How well it ranks similar crystals hasn't been tested.", "Spin–orbit coupling is left out, which can move the gradients at and beside Sn. In our tests it moved some heavy elements' by next to nothing, and Bi's in Bi₂Se₃ by over half.", "The gradients are those of the magnetic state, whose order, uneven filling of the orbitals or slight distortion can give a site a gradient or an asymmetry that the structure's symmetry forbids.", "The remaining notes are on the crystal's structure and ground state.", "Where the moments lie on non-metals, the gap in r²SCAN can be far narrower than a hybrid functional's.", "r²SCAN can choose the wrong magnetic order, or give one to a crystal that really has none."], "caution": "The crystal's structure or ground state is in some doubt; see the notes after the results.", "values": {"sites": {"Sn": {"isomer_shift_mm_per_s": -0.27, "quadrupole_splitting_mm_per_s": -1.61, "Vzz_1e21_V_per_m2": 19.4, "asymmetry": 0.09, "Vzz_axis": "towards a neighbouring F", "contact_hyperfine_field_T": null}}}, "structure": {"cell": {"a": 7.819, "b": 11.157, "c": 5.564}, "sites": [["Sr", "2a", 0, 0, 0], ["Sn", "4f", 0.25, 0.25, 0.5], ["F", "2c", 0.5, 0, 0.5], ["F", "4j", 0, 0.3065, 0.5], ["F", "16r", 0.1865, 0.1342, 0.2555]], "relaxed_in": "r²SCAN", "starting_structure": "a calculated one from the Alexandria database"}, "ground_state": {"method": "r²SCAN", "program": "dft", "energy_above_hull_meV_per_atom": 41, "magnetic_order": "ferromagnetic", "kind_of_order_is_decided_in_this_method": false}, "notes_on_the_results": {"notes": ["At Sn the calculation gives a contact hyperfine field of −0.8 T, counted as positive along the crystal's net spin moment.", "By Löwdin's projections, Sn's valence shell holds 0.71 s and 1.17 p electrons, of which the p orbital along the axis of Vzz holds 0.38 electrons, and the two across it 0.39 each on average. These counts move charge from anions to cations, so they compare only between sites with like neighbours, and to about 0.03 electron. In our tests an imbalance of under 0.2 electron followed the gradient poorly. In a few test crystals an s electron was worth about +3.6 mm/s of shift, and a p electron −0.4.", "The remaining notes are on the crystal's structure and ground state.", "The crystal's relaxation moved far from the starting structure.", "The crystal's relaxation began in space group Ibam with 28 atoms in the primitive cell, and ended within 0.03 Å of the higher symmetry of space group Cmmm.", "The magnetic order is undecided, since the lowest states are too close to rank with confidence."]}, "run_times": {"this_property": ["r²SCAN single point with electric field gradients (28 atoms, 96 k-points, spin-polarised): 31 s on 16 vCPUs (AMD EPYC).", "r²SCAN single point (28 atoms, 96 k-points, spin-polarised): 44 s on 16 vCPUs (AMD EPYC).", "Together these used 20 vCPU-minutes."]}}